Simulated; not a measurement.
{"formula": "SrAg4Sb2", "space_group": "R-3m", "property": "electric field gradients and quadrupole couplings", "method": {"name": "r²SCAN", "program": "dft", "known_error": "In our tests on 74 crystals, 83 quadrupole couplings of various elements lay typically 10% from the measured ones, and within 25% four times in five, though small ones can be far off."}, "notes": ["The gradients are for atoms at rest. Vzz is the tensor's principal value of largest size. A coupling is the size of eQVzz/h, for the isotope's tabulated quadrupole moment Q (Stone, IAEA, INDC(NDS)-0833, 2021). A site's number counts its element's sites in the structure's order.", "Spin–orbit coupling is left out, which can move the gradients at and beside Sb. In our tests it moved some heavy elements' by next to nothing, and Bi's in Bi₂Se₃ by over half."], "caution": "Some of these results are doubtful; see the notes after them.", "values": {"sites": {"Sr": {"Vzz_1e21_V_per_m2": -0.86, "asymmetry": 0.0, "isotope": "87Sr", "quadrupole_coupling_size_MHz": 6.33, "highest_NQR_line_MHz": 1.05}, "Ag1": {"Vzz_1e21_V_per_m2": -1.68, "asymmetry": 0.0}, "Ag2": {"Vzz_1e21_V_per_m2": 10.4, "asymmetry": 0.0}, "Sb": {"Vzz_1e21_V_per_m2": 1.98, "asymmetry": 0.0, "Vzz_axis": "along c (towards a neighbouring Ag)", "isotope": "121Sb", "quadrupole_coupling_size_MHz": 25.9, "highest_NQR_line_MHz": 7.78}}}, "structure": {"cell": {"a": 4.747, "c": 25.348}, "sites": [["Sr", "3a", 0, 0, 0], ["Ag", "6c", 0, 0, 0.143], ["Ag", "6c", 0, 0, 0.436], ["Sb", "6c", 0, 0, 0.2548]], "relaxed_in": "r²SCAN", "starting_structure": "a measured one from the Crystallography Open Database"}, "ground_state": {"method": "r²SCAN", "program": "dft", "energy_above_hull_meV_per_atom": 14, "magnetic_order": "none"}, "notes_on_the_results": {"notes": ["By Löwdin's projections, Sb's p orbital along the axis of Vzz holds 1.36 electrons, and the two across it 1.37 each on average. These counts move charge from anions to cations, so they compare only between sites with like neighbours, and to about 0.03 electron. In our tests an imbalance of under 0.2 electron followed the gradient poorly.", "At Sr, Ag1 and Ag2, a coarser mesh of k-points may change the gradient by up to a quarter, or by 0.04 × 10²¹ V/m² where it is small."]}, "run_times": {"this_property": ["r²SCAN single point with electric field gradients (7 atoms, 2,916 k-points): 17 s on 16 vCPUs (AMD EPYC).", "r²SCAN single point with electric field gradients (7 atoms, 1,323 k-points): 14 s on 4 vCPUs (AMD EPYC).", "r²SCAN single point (7 atoms, 578 k-points): 11 s on 4 vCPUs (AMD EPYC).", "Together these used 6.2 vCPU-minutes."]}}